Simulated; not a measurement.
{"material": "amorphous Al₂Hf₂O₇ on InGaAs₂", "family": "amorphous insulators on silicon, germanium and other cubic channels", "design": {"channel": "InGaAs2", "host": "Al", "guest": "Hf", "share": 0.5, "nitrogen": 0}, "what": "band alignment of amorphous Al₂Hf₂O₇ and InGaAs₂(001), as the mean of 10 stacks", "method": "A stack is periodic, with two abrupt interfaces on InGaAs₂(001), and has no native oxide, interlayer, hydrogen or fixed charge. Both of the channel's faces end in Ga and In. The insulator has just enough extra anions to take the electrons of the faces' cut bonds. The channel is an unstrained, ordered cell of eight atoms, and not a random alloy. The insulator was melted and quenched between the faces by the learned potential PET-MAD, with every mass set to 25 u, under restraints that keep the channel whole, its back bonds free of anions, the anions apart and the film unpolarised. Then r²SCAN relaxed it for up to about eight steps at one k-point, with the channel's inner planes held, and lined up the two sides by the potentials at their atoms. The insulator's edges are medians over 6 cells of the glass alone, which PET-MAD quenched and r²SCAN relaxed. They are from PBE0 with 1/ε∞ of exact exchange, in one snapshot of PET-MAD's zero-point and 300 K vibrations. The channel's edges are HSE06's at r²SCAN's lattice, with the valence edge raised as spin–orbit coupling raises r²SCAN's. The code is our DFT code, but for the channel's lattice and spin–orbit shift and the glass's ε∞, which are VASP's. The optical permittivity is from r²SCAN in VASP.", "check_against_measurements": {"summary": "This method failed its check, against internal photoemission from one group on 12 channels and photoemission from seven groups on silicon. Between channels, a change in the insulator's conduction edge over the channel's valence edge was 0.68 eV off (root mean square), where 0.5 was allowed and predicting no change gives 0.70. A change of insulator was 0.69 eV off for electrons, against 0.64, and 0.87 for holes, against 0.92. Without silica, both were about twice as far off as predicting no change. Against internal photoemission, the conduction edges of insulators other than silica lay 0.5 eV too low on silicon, on average, and 0.5 eV too high on germanium. Barriers for holes were 0.7 eV too high on average, and Al₂O₃'s and HfO₂'s on silicon 0.9 to 2.3 eV too high. Nine of the alloy channels weren't compared, SiGe among them. The channel's gap, which the barrier for electrons subtracts, is unchecked, as are the density, the permittivity and the bonds.", "properties": {}}, "caveats": ["The potential feels no long-range field, and it sets where the ions near the interface end up, and so the interface's dipole. Melting eight pairs again in r²SCAN moved their mean barriers by up to 0.7 eV, and the standard errors leave that out.", "A stack has a gap if r²SCAN gives it over 0.3 eV at its one k-point. The others are averaged in, and the mean is unsound if they are the majority.", "By our own rule, a cell is partly crystallised if its cations' strongest Bragg peak is over half a perfect crystal's. Glassy ones have 0.15 to 0.4 of it, and some lie between.", "The hybrid's gaps of these glasses can miss those of real films by about 2 eV either way. Silica's is 9.9 eV against a measured 8.9 (Afanas'ev and Stesmans, 2000)."], "against_photoemission": "This very pair wasn't compared. In the check's Al₂O₃ on InGaAs₂, the insulator's conduction edge over the channel's valence edge is 0.27 eV below one group's measured value, and the barrier for holes is 1.33 eV above what follows from that group's gap of the insulator. In the check's HfO₂ on InGaAs₂, the insulator's conduction edge over the channel's valence edge is within 0.1 eV of one group's measured value, and the barrier for holes is 0.55 eV above what follows from that group's gap of the insulator. This design may miss by another amount.", "percent_of_stacks_with_a_gap": 100.0, "channel_gap_ev": 0.52, "values": {"electron_barrier_ev": 3.043, "hole_barrier_ev": 3.079, "insulator_gap_ev": 6.642, "density_g_cm3": 6.537, "optical_permittivity": 3.517}, "standard_errors_of_sampling": {"electron_barrier_ev": 0.092, "hole_barrier_ev": 0.098, "insulator_gap_ev": 0.091, "density_g_cm3": 0.043, "optical_permittivity": 0.029}, "standard_deviation_between_stacks_ev": 0.259, "with_the_glass_edges_from": {"r2scan": {"electron_barrier_ev": 2.391, "hole_barrier_ev": 1.83}, "hse06": {"electron_barrier_ev": 2.699, "hole_barrier_ev": 2.597}, "dielectric_dependent_pbe0_at_rest": {"electron_barrier_ev": 3.149, "hole_barrier_ev": 3.208}}, "partly_crystallised_but_counted_with_the_rest": {"stacks": "0 of 10", "cells_of_the_glass": "0 of 6"}, "definitions": "The barrier for holes is the channel's valence edge less the insulator's, and that for electrons is the insulator's conduction edge less the channel's. By our own rule, the glass's valence edge passes over one filled level for every 20 anions, which in oxides usually puts it 0.2 to 0.7 eV under the highest, and with nitrogen can put it further. Its conduction edge passes over up to as many empty levels that are spread over fewer than ten atoms.", "run_times": ["r²SCAN and HSE06 on the channel's crystal in our DFT code (8 atoms): 279 s on 16 vCPUs (AMD EPYC).", "melt, quench and vibrations of the glass with PET-MAD, 6 runs (110 atoms): 1,183 to 3,055 s each on 4 vCPUs (AMD EPYC, Intel Xeon).", "r²SCAN relaxation of the glass in our DFT code, 6 runs (110 atoms): 103 to 421 s each on 16 vCPUs (AMD EPYC, Intel Xeon).", "levels of the glass in our DFT code, once with HSE06 and twice with dielectric-dependent PBE0, 6 runs (110 atoms): 289 to 497 s each on 16 vCPUs (AMD EPYC).", "melt and quench of the insulator on the channel with PET-MAD, 10 runs (254 atoms): 557 to 2,826 s each on 16 vCPUs (AMD EPYC, Intel Xeon).", "r²SCAN relaxation of the stack in our DFT code, 10 runs (254 atoms): 331 to 510 s each on 16 vCPUs (AMD EPYC, Intel Xeon)."]}